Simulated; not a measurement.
{"formula": "NiPdGe2", "space_group": "Pmc2_1", "property": "optical response and colour of a metal", "method": {"name": "r²SCAN", "program": "dft", "known_error": "In our tests on 21 metals, its reflectance near 633 nm missed the measured one by 4 percentage points in the median, but by 19 to 28 in copper, TiN and AuAl₂, and in an earlier test by 38 in VN."}, "notes": ["The spectrum is that of independent particles, without local fields or spin–orbit coupling. The free electrons' damping isn't calculated, but taken as 0.1 eV. The transitions between bands are smeared by 0.1 eV, and their lifetimes, which would smooth peaks and dips, are left out.", "A reflectance is a flat surface's at normal incidence, and the colour is that of its mirror reflection in daylight. They and ε are means over polarisations. The film is free-standing and has that mean ε, and the sunlight is AM1.5G. The sphere is far smaller than the wavelength, and a value for a range is a mean over photon energy.", "The lowest plasmon is taken as the first energy at which ε₁ rises through zero with an ε₂ under 2, or under 5 if that zero is sharp. The strongest peak of energy loss can lie far higher. Over 8 eV ε₁ often grazes zero, so the plasmon can be many eV wide, and another zero could have counted. Its energy hasn't been tested against measurement."], "values": {"unscreened_plasma_energy_of_free_electrons_eV": 4.86, "least_unscreened_plasma_energy_over_polarisations_eV": 4.09, "polarisation_of_plasmon_and_onset": "along c", "lowest_plasmon_eV": 18.2, "interband_onset_eV": null, "reflectance_percent": {"450 nm": 53, "550 nm": 56, "633 nm": 56, "650 nm": 56}, "permittivity_at_633_nm": {"ε1": 1.5, "ε2": 24}, "interband_ε2": {"0.5 eV": 61, "0.75 eV": 33, "1 eV": 26, "1.25 eV": 25, "1.5 eV": 23, "2 eV": 24, "3 eV": 14, "5 eV": 10}, "colour_CIELAB": {"L*": 79, "a*": -1, "b*": 3, "C*": 3}, "sunlight_absorbed_by_an_opaque_piece_percent": 42, "daylight_through_a_10_nm_film_percent": 20, "width_of_hyperbolic_range_eV": 0.0, "absorption_of_a_small_sphere_in_water_um2_per_um3": {"400 to 700 nm": 14, "700 to 1350 nm": 5.4}, "mean_interband_ε2_from_800_to_2500_nm": 30}, "structure": {"cell": {"a": 3.486, "b": 6.07, "c": 5.558}, "sites": [["Ni", "2a", 0, 0.0535, 0], ["Pd", "2b", 0.5, 0.4357, 0.0059], ["Ge", "2a", 0, 0.3111, 0.3204], ["Ge", "2b", 0.5, 0.1481, 0.6949]], "relaxed_in": "r²SCAN", "starting_structure": "a calculated one from the Materials Project"}, "ground_state": {"method": "r²SCAN", "program": "dft", "energy_above_hull_meV_per_atom": 12, "magnetic_order": "none"}, "notes_on_the_results": {"notes": ["The free electrons' plasma energy is 4.86 eV (5.2 along a, 4.1 along b and 5.3 along c). The plasmon is given for light polarised along c, where the crystal conducts best. That polarisation's ε₁ first rises through zero at 1.27 eV, but with an ε₂ of 20 that is too damped to count as a plasmon. The lowest zero that is sharp, or has little loss, is the plasmon at 18.20 eV.", "Up to 8 eV, the mean ε₂ of the transitions between bands has a local peak of 75 at 0.4 eV. For light polarised along c, the ε₂ of the transitions between bands is already over 1 at 0.3 eV, the lowest energy that is looked at, so no onset is given. A clear window, in which it stays under 1 just above the plasmon, is looked for only where the plasmon lies under 5 eV.", "At 633 nm, by axis, ε is −3.4 + 27i along a, 1.1 + 25i along b and 7.0 + 21i along c. Depending on the polarisation, it reflects 61% along a, 57% along b and 51% along c, a contrast of 10 points.", "The absorption of a small sphere of it in water has no strong, clear peak between 0.5 and 5 eV, but rises to 52 μm² per μm³ by 5 eV. The sphere's plasmon needs ε₁ near −3.5 and a small ε₂.", "From 1.07 eV to 2.60 eV, ε₁ is negative for one polarisation and positive for another, and that is the widest of several such stretches. But to count as hyperbolic it has to be larger in size than ε₂ in both, and no such range is 0.05 eV wide. Within that stretch it comes nearest at 2.18 eV, where ε is −5.7 + 22i along a, −0.58 + 22i along b and 5.9 + 22i along c."]}, "run_times": {"this_property": ["r²SCAN single point with independent-particle optics (8 atoms, 540 k-points, 270-point k-mesh for the optics, 123 bands, k·p interpolation between the k-points): 1.8 min on 4 vCPUs (AMD EPYC)."]}}